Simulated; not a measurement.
{"formula": "MnPd3Au", "space_group": "C2/c", "property": "relaxed structure and formation energy", "method": {"name": "r²SCAN", "program": "dft", "known_error": "On magnetic metals in our tests, it missed measured formation enthalpies by 0.08 eV per atom and volumes by 2% on average. Its competing phases and elements may have used any of our builds. Put on one zero, their energies agreed within 0.13 meV per atom in nine of ten, but about one magnetic run in fifty ended in another state."}, "notes": ["A learned potential took the relaxation's first steps, and DFT finished it. No distortion of lower symmetry was looked for, except any that an order of spins or orbitals brings, so the crystal may be unstable against one.", "The values with spin–orbit coupling rest on a further run, with no atom moved and the spins started along c. All the others leave it out.", "The hull is built from a list of measured and predicted phases of these elements, in the same method. Most of those were relaxed by a learned potential and then loosely by DFT, which in a few left the potential's cell as it was.", "In our tests the cohesive energies of 22 transition metals missed by 0.4 eV per atom on average, and a compound carries its elements' errors in proportion.", "The states at the Fermi level are averaged over about 0.1 eV.", "A label such as Pd1 counts that element's sites, in the structure's order.", "The formation energy is relative to antiferromagnetic δ-Mn (lower in r²SCAN than its usual form), fcc Pd (ferromagnetic in r²SCAN, unlike the real metal; the moments lower that metal by about 10 meV per Pd atom) and fcc Au.", "Our list of phases has no other structure of this formula, so none was compared.", "r²SCAN can give a metal moments that are too large, or that the real one lacks, and can choose the wrong order."], "caution": "Some of these results are doubtful; see the notes after them.", "structure": {"cell": {"a": 4.799, "b": 14.073, "c": 4.798, "beta": 107.78}, "sites": [["Mn", "4e", 0, 0.1474, 0.25], ["Pd", "4e", 0, 0.5506, 0.25], ["Pd", "4e", 0, 0.7491, 0.25], ["Pd", "4e", 0, 0.9487, 0.25], ["Au", "4e", 0, 0.35, 0.25]], "relaxed_in": "r²SCAN", "before_relaxation": {"source": "a calculated one from the Alexandria database", "space_group": "C2/c", "cell": {"a": 4.84, "b": 14.188, "c": 4.83, "beta": 107.82}, "sites": [["Mn", "4e", 0, 0.1475, 0.25], ["Pd", "4e", 0, 0.5507, 0.25], ["Pd", "4e", 0, 0.7492, 0.25], ["Pd", "4e", 0, 0.9488, 0.25], ["Au", "4e", 0, 0.3497, 0.25]]}}, "values": {"formation_energy_eV_per_atom": -0.325, "energy_above_hull_meV_per_atom": 12, "cohesive_energy_eV_per_atom": 4.12, "band_gap_eV": 0.0, "states_at_fermi_level_per_eV_per_atom": 0.37, "unenhanced_sommerfeld_coefficient_mJ_per_K2_per_mol_of_atoms": 0.87, "density_g_per_cm3": 12.29, "volume_Å3_per_atom": 15.43, "magnetic_order": "antiferromagnetic", "kind_of_order_is_decided_in_this_method": true, "net_moment_μB_per_formula_unit": 0.0, "formation_energy_with_spin_orbit_eV_per_atom": -0.329, "band_gap_with_spin_orbit_eV": 0.0, "states_at_fermi_level_with_spin_orbit_per_eV_per_atom": 0.37, "dimensions_of_bonding": 3, "is_polar": false, "nearest_neighbours_Å": {"Mn–Pd": 2.75, "Pd–Au": 2.77}, "neighbours": {"Mn": "9 Pd at 2.75 to 2.81 Å and 3 Au (2 at 2.83 and 1 at 2.85 Å) [cuboctahedron]", "Pd1": "2 Mn at 2.76 Å, 3 Au (2 at 2.78 and 1 at 2.82 Å) and 7 Pd (3 at 2.79, 2 at 2.80 and 2 at 2.83 Å) [cuboctahedron]", "Pd2": "4 Au (2 at 2.78 and 2 at 2.79 Å), 4 Pd (1 at 2.79, 1 at 2.81 and 2 at 2.83 Å) and 4 Mn (2 at 2.79 and 2 at 2.81 Å) [cuboctahedron]", "Pd3": "3 Mn (2 at 2.75 and 1 at 2.80 Å), 2 Au at 2.77 Å and 7 Pd (4 at 2.80, 1 at 2.81 and 2 at 2.83 Å) [cuboctahedron]", "Au": "9 Pd at 2.77 to 2.82 Å and 3 Mn (2 at 2.83 and 1 at 2.85 Å) [cuboctahedron]"}, "shortest_distances_of_other_pairs_Å": {"Au–Au": 3.99}, "lowest_mixture_of_other_formulas": [{"formula": "MnPd2Au", "space_group": "P4/mmm", "share_of_atoms": 0.533, "formation_energy_eV_per_atom": -0.409, "structure_is_from": "Alexandria"}, {"formula": "MnPd5Au2", "space_group": "Pbam", "share_of_atoms": 0.267, "formation_energy_eV_per_atom": -0.249, "structure_is_by_analogy": true}, {"formula": "MnPd5", "space_group": "Cmmm", "share_of_atoms": 0.2, "formation_energy_eV_per_atom": -0.261, "structure_is_by_analogy": true}], "energy_above_that_mixture_meV_per_atom": 12}, "notes_on_the_results": {"notes": ["A non-collinear magnetic order, of which none was calculated, is likely to be lower."]}, "run_times": {"relaxation_and_ground_state": ["The learned potential PET-OMat, first guess at the structure, which DFT may not use (10 atoms): 9 s on 4 vCPUs (AMD EPYC).", "r²SCAN single point (10 atoms, 60 k-points, spin-polarised): 16 s on 4 vCPUs (AMD EPYC).", "r²SCAN single point, 18 runs (spin-polarised): from 14 s (10 atoms, 320 k-points, light settings) to 3.5 min (40 atoms, 192 k-points) on 16 vCPUs (AMD EPYC), summing to 17 min.", "r²SCAN relaxation, 3 runs (spin-polarised): from 23 s (10 atoms, 240 k-points, 4 steps) to 4.8 min (40 atoms, 192 k-points, 4 steps) on 16 vCPUs (AMD EPYC), summing to 7.2 min.", "r²SCAN single point with band energies, 2 runs (40 atoms, 192 k-points, spin-polarised): 6.2 min (bands at 115 k-points) and 6.5 min (bands at 114 k-points) on 16 vCPUs (AMD EPYC).", "r²SCAN single point with density of states (40 atoms, 40 k-points, 320-point k-mesh for the density of states, spin-polarised): 3.6 min on 16 vCPUs (AMD EPYC).", "r²SCAN+SOC single point with density of states (40 atoms, 40 k-points, 320-point k-mesh for the density of states): 15 min on 16 vCPUs (AMD EPYC).", "Together these used 15 vCPU-hours."]}}